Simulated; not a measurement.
{"formula": "CsCaCl3", "space_group": "Pm-3m", "property": "effective masses", "method": {"name": "r²SCAN+rVV10 without spin–orbit coupling or phonons, as the bare bands' conductivity masses, averaged over each edge's carriers at 300 K", "program": "The DFT code and BoltzTraP2 26.3.1", "known_error": "In our tests against HSE06 with spin–orbit coupling, r²SCAN's mean masses were 8% off for the electrons of 12 semiconductors and 13% off for the holes of nine, which were mostly too light."}, "notes": ["The distance to the next band is the least at one k-point, among the states within 0.1 eV of the edge.", "Spin–orbit coupling splits a degenerate valence top, and in our tests on nine cubic crystals made the holes' density-of-states mass 1.8 times lighter.", "The remaining notes are on the crystal's structure and ground state.", "The gap of a halide in r²SCAN+rVV10 is typically 25 to 35% too narrow, by our tests."], "values": {"electron_mass_mₑ": 0.73, "electron_density_of_states_mass_mₑ": 1.9, "effective_density_of_conduction_states_at_300_K_per_cm3": 6.4e+19, "conduction_bottom_at": "Γ", "distance_to_the_next_conduction_band_eV": 0.0, "hole_mass_mₑ": 2.4, "hole_density_of_states_mass_mₑ": 8.7, "effective_density_of_valence_states_at_300_K_per_cm3": 6.5e+20, "valence_top_at": "R", "distance_to_the_next_valence_band_eV": 0.0}, "structure": {"cell": {"a": 5.367}, "sites": [["Cs", "1a", 0, 0, 0], ["Ca", "1b", 0.5, 0.5, 0.5], ["Cl", "3c", 0, 0.5, 0.5]], "relaxed_in": "r²SCAN+rVV10", "starting_structure": "a calculated one from the Materials Project"}, "ground_state": {"method": "r²SCAN+rVV10", "program": "dft", "energy_above_hull_meV_per_atom": 0, "magnetic_order": "none"}, "notes_on_the_results": {"notes": ["Three bands meet at the conduction bottom, to within 5 meV.", "Three bands meet at the valence top, to within 5 meV."]}, "run_times": {"this_property": ["r²SCAN+rVV10 single point with band energies, 4 runs (5 atoms, 54 k-points): from 7 s (bands at 66 k-points) to 24 s (bands at 158 k-points) on 4 vCPUs (Intel Xeon), summing to 56 s.", "r²SCAN+rVV10 single point with band energies, 2 runs (5 atoms, 54 k-points, bands at 320 k-points): 9 s each on 16 vCPUs (Intel Xeon).", "BoltzTraP2, band interpolation and Boltzmann transport (5 atoms, 7 bands, 419 irreducible k-points): 20 s on 4 vCPUs (AMD EPYC).", "Together these used 9.9 vCPU-minutes."]}}